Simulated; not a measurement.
{"formula": "Ba11Ta6S26", "space_group": "P1", "property": "spin–orbit splittings at the band edges", "method": {"name": "r²SCAN with spin–orbit coupling", "program": "dft", "known_error": "In our tests on 11 semiconductors with no atom heavier than tellurium, r²SCAN's split-off energies were typically 5% under the measured ones (in Carrier and Wei, arXiv:cond-mat/0403409), while its gaps are usually too narrow, and its spin splittings have had only one test against measurement (Sakano et al., arXiv:1205.3005)."}, "notes": ["The bands, and so the gap, were made self-consistent with spin–orbit coupling, with no atom moved."], "caution": "The crystal's structure or ground state is in some doubt; see the notes after the results.", "structure": {"cell": {"a": 6.818, "b": 11.958, "c": 14.323, "alpha": 97.41, "beta": 102.66, "gamma": 90.5}, "sites": [["Ba", "1a", 0, 0, 0], ["Ba", "1a", 0.019, 0.7003, 0.2077], ["Ba", "1a", 0.1018, 0.3572, 0.2148], ["Ba", "1a", 0.2034, 0.0632, 0.418], ["Ba", "1a", 0.2986, 0.4274, 0.5978], ["Ba", "1a", 0.4172, 0.1315, 0.8153], ["Ba", "1a", 0.5058, 0.4904, 0.003], ["Ba", "1a", 0.6066, 0.1599, 0.2045], ["Ba", "1a", 0.7152, 0.5562, 0.4205], ["Ba", "1a", 0.7844, 0.921, 0.5958], ["Ba", "1a", 0.9052, 0.628, 0.8088], ["Ta", "1a", 0.233, 0.7346, 0.4769], ["Ta", "1a", 0.3605, 0.7881, 0.714], ["Ta", "1a", 0.4774, 0.8101, 0.954], ["Ta", "1a", 0.7288, 0.2317, 0.4788], ["Ta", "1a", 0.8777, 0.2835, 0.7114], ["Ta", "1a", 0.9726, 0.3194, 0.9443], ["S", "1a", 0.0276, 0.5038, 0.0224], ["S", "1a", 0.0645, 0.6708, 0.612], ["S", "1a", 0.0563, 0.1808, 0.6057], ["S", "1a", 0.0862, 0.0938, 0.2097], ["S", "1a", 0.1652, 0.384, 0.8099], ["S", "1a", 0.1712, 0.8688, 0.8272], ["S", "1a", 0.2093, 0.5561, 0.3907], ["S", "1a", 0.2762, 0.9247, 0.6057], ["S", "1a", 0.2744, 0.2515, 0.0225], ["S", "1a", 0.3251, 0.7509, 0.0628], ["S", "1a", 0.417, 0.8192, 0.3888], ["S", "1a", 0.4181, 0.6396, 0.8247], ["S", "1a", 0.4479, 0.3046, 0.3916], ["S", "1a", 0.5146, 1.0032, 0.0064], ["S", "1a", 0.5404, 0.6806, 0.6015], ["S", "1a", 0.5647, 0.1758, 0.6094], ["S", "1a", 0.6611, 0.8828, 0.8004], ["S", "1a", 0.6715, 0.3764, 0.8186], ["S", "1a", 0.7082, 0.4952, 0.211], ["S", "1a", 0.7034, 0.0514, 0.3988], ["S", "1a", 0.7657, 0.2515, 0.0296], ["S", "1a", 0.791, 0.4235, 0.6054], ["S", "1a", 0.8048, 0.7564, 0.0062], ["S", "1a", 0.9187, 0.7969, 0.406], ["S", "1a", 0.9205, 0.1378, 0.8187], ["S", "1a", 0.9579, 0.3097, 0.4053]], "relaxed_in": "r²SCAN+rVV10", "starting_structure": "a calculated one from the Alexandria database"}, "values": {"r²SCAN_gap_without_the_coupling_eV": 0.94, "r²SCAN_gap_with_the_coupling_eV": 0.93, "valence_top_at": "Γ", "conduction_bottom_at": "Γ", "valence_spin_splitting_meV": 0, "valence_spin_splitting_coefficient_α_eV_Å": 0.05, "conduction_spin_splitting_meV": 0, "conduction_spin_splitting_coefficient_α_eV_Å": 0.15}, "ground_state": {"method": "r²SCAN+rVV10", "program": "dft", "energy_above_hull_meV_per_atom": 22, "magnetic_order": "none"}, "notes_on_the_results": {"notes": ["Without the coupling, neither edge is a threefold level that lies clear of the other bands, so no split-off energy is given.", "Spins at the valence edge: the band's two branches lie within 1 meV of each other. Near Γ they part by 2αk, with a linear coefficient α of 0.05 eV Å roughly along [1 −3 0] and next to nothing across it. The spins keep mostly to one axis, roughly along [2 1 2]. Their component along it makes up 92% of their squared length, with each direction of k weighted by its splitting squared. Rashba's pattern makes up 33% of the spins' squared length, with the same weights.", "Spins at the conduction edge: the band's two branches lie within 1 meV of each other. Near Γ they part by 2αk, with a linear coefficient α of 0.15 eV Å roughly along [1 −3 0], 0.10 roughly along [1 0 0], and next to nothing at right angles to both. The spins turn the opposite way to k as k goes round the point, in Dresselhaus's pattern. Their component along any one axis makes up at most 70% of their squared length, with each direction of k weighted by its splitting squared. Rashba's pattern makes up 4% of the spins' squared length, with the same weights.", "The remaining notes are on the crystal's structure and ground state.", "At its size, the gap in r²SCAN+rVV10 is typically 20 to 40% too narrow, by our tests, and can be under half the real one."]}, "run_times": {"this_property": ["r²SCAN single point, 2 runs (43 atoms): 14 s (12 k-points) and 48 s (48 k-points) on 16 vCPUs (AMD EPYC).", "r²SCAN single point with band energies, 2 runs (43 atoms, 24 k-points): 36 s (bands at 7 k-points) and 84 s (bands at 103 k-points) on 16 vCPUs (AMD EPYC).", "r²SCAN+SOC single point with band energies (43 atoms, 16 k-points, with a search for the band edges over many further k-points): 9.3 min on 16 vCPUs (AMD EPYC).", "Together these used 3.3 vCPU-hours."]}}